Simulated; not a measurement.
{"formula": "Ca4In2N", "space_group": "I4_1/amd", "property": "optical response and colour of a metal", "method": {"name": "r²SCAN", "program": "dft", "known_error": "In our tests on 21 metals, its reflectance near 633 nm missed the measured one by 4 percentage points in the median, but by 19 to 28 in copper, TiN and AuAl₂, and in an earlier test by 38 in VN."}, "notes": ["The spectrum is that of independent particles, without local fields or spin–orbit coupling. The free electrons' damping isn't calculated, but taken as 0.1 eV. The transitions between bands are smeared by 0.1 eV, and their lifetimes, which would smooth peaks and dips, are left out.", "A reflectance is a flat surface's at normal incidence, and the colour is that of its mirror reflection in daylight. They and ε are means over polarisations. The film is free-standing and has that mean ε, and the sunlight is AM1.5G. The sphere is far smaller than the wavelength, and a value for a range is a mean over photon energy. The dip is the lowest clear local minimum from 390 to 750 nm, and its place is only rough.", "The lowest plasmon is taken as the first energy at which ε₁ rises through zero with an ε₂ under 2, or under 5 if that zero is sharp. The strongest peak of energy loss can lie far higher. Over 8 eV ε₁ often grazes zero, so the plasmon can be many eV wide, and another zero could have counted. Its energy hasn't been tested against measurement."], "values": {"unscreened_plasma_energy_of_free_electrons_eV": 2.58, "least_unscreened_plasma_energy_over_polarisations_eV": 1.49, "polarisation_of_plasmon_and_onset": "across c", "lowest_plasmon_eV": 10.49, "interband_onset_eV": null, "reflectance_percent": {"450 nm": 44, "550 nm": 45, "633 nm": 51, "650 nm": 50}, "permittivity_at_633_nm": {"ε1": 4.4, "ε2": 19}, "dip_in_reflectance": {"wavelength_nm": 530, "reflectance_percent": 44}, "interband_ε2": {"0.5 eV": 3.0, "0.75 eV": 5.0, "1 eV": 9.6, "1.25 eV": 16, "1.5 eV": 15, "2 eV": 18, "3 eV": 12, "5 eV": 4.6}, "colour_CIELAB": {"L*": 74, "a*": 4, "b*": 1, "C*": 4}, "sunlight_absorbed_by_an_opaque_piece_percent": 55, "daylight_through_a_10_nm_film_percent": 30, "width_of_hyperbolic_range_eV": 0.17, "absorption_of_a_small_sphere_in_water_um2_per_um3": {"400 to 700 nm": 17, "700 to 1350 nm": 4.7}, "mean_interband_ε2_from_800_to_2500_nm": 10}, "structure": {"origin_choice": 2, "cell": {"a": 4.9, "c": 28.987}, "sites": [["Ca", "8e", 0, 0.25, 0.1242], ["Ca", "8e", 0, 0.25, 0.7939], ["In", "8e", 0, 0.25, 0.2847], ["N", "4a", 0, 0.75, 0.125]], "relaxed_in": "r²SCAN", "starting_structure": "a calculated one from the Materials Project"}, "ground_state": {"method": "r²SCAN", "program": "dft", "energy_above_hull_meV_per_atom": 0, "magnetic_order": "none"}, "notes_on_the_results": {"notes": ["The free electrons' plasma energy is 2.58 eV (3.0 across c and 1.5 along c). The plasmon is given for light polarised across c, where the crystal conducts best. That polarisation's ε₁ first rises through zero at 0.68 eV, but with an ε₂ of 7.4 that is too damped to count as a plasmon. The lowest zero that is sharp, or has little loss, is the plasmon at 10.49 eV.", "Up to 8 eV, the mean ε₂ of the transitions between bands has a local peak of 20 at 1.9 eV. For light polarised across c, the ε₂ of the transitions between bands is already over 1 at 0.3 eV, the lowest energy that is looked at, so no onset is given. A clear window, in which it stays under 1 just above the plasmon, is looked for only where the plasmon lies under 5 eV.", "At 633 nm, depending on the polarisation, it reflects 52% across c and 48% along c, a contrast of 4 points.", "The absorption of a small sphere of it in water has no strong, clear peak between 0.5 and 5 eV, but rises to 93 μm² per μm³ by 5 eV. The sphere's plasmon needs ε₁ near −3.5 and a small ε₂.", "From 0.40 eV to 0.57 eV the crystal is hyperbolic: ε₁ is negative for one polarisation and positive for another, and in both larger in size than ε₂. The loss matters least at 0.46 eV, where ε is −23 + 12i across c and 11 + 5.3i along c. Its lower end is set by the positive ε₁, and just beyond it ε is 6.2 + 6.9i along c. Its upper end is set by the negative ε₁, and just beyond it ε is −7.7 + 7.7i across c."]}, "run_times": {"this_property": ["r²SCAN single point with independent-particle optics (14 atoms, 243 k-points, 137 empty bands): 62 min on 4 vCPUs (AMD EPYC)."]}}